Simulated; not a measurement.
{"formula": "Bi6O8S", "space_group": "R-3", "property": "band gap under pressure", "method": {"name": "r²SCAN, from cells of slightly less and more volume with the shape and atoms relaxed, at 0 K", "program": "dft", "known_error": "In our tests of r²SCAN on nine mostly stiff crystals without moments, the gap's dE/d ln V was on average 1.0 eV from the measured one and its dE/dP 7 meV per GPa, though a soft crystal's error per GPa can be many times that."}, "notes": ["The slopes leave out spin–orbit coupling, which can change them.", "The remaining notes are on the crystal's structure and ground state.", "With spin–orbit coupling a gap in r²SCAN is usually too narrow, so it needn't be nearer the real one than the gap without."], "caution": "Some of these results are doubtful; see the notes after them.", "structure": {"cell": {"a": 6.886, "c": 20.486}, "sites": [["Bi", "18f", 0.0004, 0.3203, 0.428], ["O", "6c", 0, 0, 0.404], ["O", "18f", 0.0528, 0.6417, 0.8002], ["S", "3a", 0, 0, 0]], "relaxed_in": "r²SCAN", "starting_structure": "a calculated one from the Alexandria database"}, "values": {"gap_slope_with_pressure_meV_per_GPa": -18.8, "gap_slope_with_log_volume_eV": 0.35, "least_direct_gap_slope_with_log_volume_eV": -0.22, "hydrostatic_bulk_modulus_GPa": 18.4}, "ground_state": {"method": "r²SCAN", "program": "dft", "energy_above_hull_meV_per_atom": 26, "band_gap_eV": 2.39, "band_gap_with_spin_orbit_eV": 2.15, "magnetic_order": "none"}, "notes_on_the_results": {"notes": ["With 2% less and more volume (steps of 0.02 in ln V), and the shape and atoms relaxed, the pressure changes by +0.38 and −0.35 GPa, which is a bulk modulus of 18.4 GPa. Each 1% of volume changes a by 0.33% and c by 0.34%.", "The r²SCAN gap changes by −4 meV when squeezed and by +10 meV when stretched, so dE/d ln V is 0.35 eV and dE/dP is −18.8 meV per GPa. The two sides differ, so that slope is rough.", "The least direct gap changes by +1 meV when squeezed and by −8 meV when stretched, so its dE/d ln V is −0.22 eV and its dE/dP is 12.1 meV per GPa. The two sides differ, so that slope is rough.", "A slope of under 1 eV in the volume is within the method's error, so even its sign is unsure.", "The remaining notes are on the crystal's structure and ground state.", "The crystal's relaxation moved far from the starting structure.", "Without spin–orbit coupling, a wide gap in r²SCAN of an oxide of Bi is typically within about 10% of the measured edge of absorption."]}, "run_times": {"this_property": ["r²SCAN relaxation in a fixed cell, 5 runs (15 atoms, 196 k-points): from 13 s (1 step) to 57 s (7 steps) on 16 vCPUs (AMD EPYC), summing to 2.7 min.", "r²SCAN single point with band energies, 3 runs (15 atoms, 50 k-points, bands at 36 k-points): 11 to 16 s each on 4 vCPUs, summing to 38 s.", "Together these used 45 vCPU-minutes."]}}